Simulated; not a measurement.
{"material": "A free film of polar orthorhombic (Pca2₁) Hf0.5Zr0.5O2 with (111) faces, 6 layers of cations thick, in a 1×2 cell, at its crystal's own lattice, with 2 × (OH⁻ added on the polarisation's positive face and H⁺ added on its negative one) in the cell, doped with 1 × (2 La for Hf and 1 O vacancy) in the cell", "series": ["A free film of a compound in the phase polar orthorhombic (Pca2₁) with (111) faces, 6 layers of cations thick, in a 1×2 cell, at its crystal's own lattice, with 2 × (OH⁻ added on the polarisation's positive face and H⁺ added on its negative one) in the cell, doped with 1 × (2 La for the host's cation and 1 O vacancy) in the cell. What changes is the compound.", "A free film of Hf0.5Zr0.5O2, 6 layers of cations thick, with 8 in each, at its crystal's own lattice, doped with 1 × (2 La for Hf and 1 O vacancy) in the cell. What changes is the phase and its face.", "A free film of polar orthorhombic (Pca2₁) Hf0.5Zr0.5O2 with (111) faces, 6 layers of cations thick, in a 1×2 cell, at its crystal's own lattice, with 2 × (OH⁻ added on the polarisation's positive face and H⁺ added on its negative one) in the cell, doped with 1 × (a dopant's neutral group) in the cell. What changes is the dopant."], "method": "Plane-wave PAW DFT in VASP 6.6.1, with static nuclei and a 600 eV cutoff, on a neutral periodic film of Zr24Hf22La2O97H4 with 14 Å of vacuum and a dipole correction. It was cut from the crystal's r²SCAN+rVV10 structure (indexed on a cell of 5.248, 5.039 and 5.061 Å at 90.0°, 90.2° and 90.0°), with a face of 7.142 × 14.551 Å at 60.9°. Hf and Zr fill alternate planes, which cross the film. Energies are on a 1×1 k-mesh that is shifted off Γ. Levels are on a 2×1 one with Γ, which can miss a band's edge, and so are HSE06's energies, as differences from r²SCAN+rVV10's. One-shot HSE06 is HSE06's energy and levels on r²SCAN+rVV10's orbitals, without self-consistency. There is no vibrational energy, substrate or electrode. The cell has 48 cation sites, 8 in each layer, so the dopants aren't dilute. At each depth the learned potential PET-MAD, with an electrostatic term of ours, searched their sites and surroundings, from the undoped film's r²SCAN+rVV10 structure. The dopants stay in the named layers of cations, or for an anion beside them, and anything that only balances their charge may lie about a layer further. The middle is only 2 layers under a face's, so it isn't the bulk. It is both central layers, which dopants may share, so the sign of the vacuum's step there can depend on which the search took. The faces' water and hydroxyls start as in the undoped film. Their protons may move, and their O may be replaced or taken, but they weren't otherwise searched again. A vacancy is the undoped film's site that ends empty, so one at an adsorbed water's or hydroxyl's place means that this has filled the vacancy in the lattice. A dopant may also take a Zr's place, and that Zr then takes a nearby Hf's in its layer. r²SCAN+rVV10 relaxed the lowest few, with every atom free and steps from PET-MAD, and the other functionals' values are single points on the lowest that keeps the phase, or failing that the lowest. For the solution energy the undoped film takes up 2 cations of hexagonal La2O3 and gives off 2 cations of monoclinic HfO2. By our own mark, a doped film keeps its phase if the bonds of the half of its cations that lie furthest from the dopants are, as vectors, within 0.16 Å of the undoped film's on average.", "known_errors": ["r²SCAN+rVV10's segregation energies, against 4 estimated from annealed surfaces (Y in ZrO2 and Al2O3, Ca in MgO and Mg in Al2O3): 143% off on average (our mark is 50%), and 3 are too large in size; 4 of 4 have the right sign. This missed our marks. Their trends across dopants, and the solution energies, are unchecked.", "The crystals' ionisation energies in HSE06, one-shot or self-consistent, against 9 from photoemission on oxides and GaN: 7% off on average (our mark is 10%), and 3 are too large in size; the changes between them are 71% off (mark 50%), and 24 of 27 go the right way. This missed our marks.", "A search with twice the effort, from another seed, found a lower form, by over 0.05 eV a cell, in 3 of 35 of the dopants' depths that keep their phase. The largest gain was 1.05 eV a cell, or 70% of their mean solution energy.", "With hydrogen on the faces, the levels depend on which of several nearly tied arrangements is lowest. In 33 of our first 94 watered films with several forms, those within 0.1 eV of each other differed by over 0.5 eV in the vacuum's step, and by up to 1.9 eV, or 30% of an ionisation energy.", "In PBEsol, Quantum ESPRESSO's energies for each area differ from VASP's by 1.1% on average, in 82 of our bare films.", "On average over the 306 of our bare Hf0.5Zr0.5O2 films that had both, one-shot HSE06 differs from self-consistent HSE06 by 0.2% in the energy for each area, +0.05 eV (+0.6%) in the ionisation energy and +0.13 eV (+2.4%) in the gap.", "A dopant's own empty level may be further off. One-shot gaps are wider than self-consistent ones by 10% in TiO2, 32% in CeO2, and within 5% of them in our other compounds that had both.", "A doped film often has several nearly tied forms, and which is lowest can change the vacuum's step by 1 eV, or as much as its whole size."], "doubts": ["Some of these results are doubtful; see the notes after them."], "thickness_at_the_crystal's_density_nm": 1.77, "the_polarisation's_positive_face": "bottom", "segregation_energy_eV_per_La": {"about": "The film's energy with the dopants there, over that with them in its middle.", "in the top layer": {"r²SCAN+rVV10": -1.866, "r²SCAN": -1.825, "PBEsol": -1.684, "LDA": -1.734, "one-shot HSE06": -1.846, "methods_agree_on_the_sign": "yes"}, "in the bottom layer": {"r²SCAN+rVV10": -2.336, "r²SCAN": -2.296, "PBEsol": -2.184, "LDA": -2.335, "one-shot HSE06": -2.379, "methods_agree_on_the_sign": "yes"}}, "about_the_edges": "Against the vacuum beside each face. The film's own edges are its last filled and first empty levels, wherever in the film they lie.", "the_undoped_film's_own_edges_eV": {"r²SCAN+rVV10": {"top": {"ionisation_energy": 5.94, "electron_affinity": 1.88}, "bottom": {"ionisation_energy": 6.58, "electron_affinity": 2.53}, "gap": 4.06}, "one-shot HSE06": {"top": {"ionisation_energy": 6.71, "electron_affinity": 1.41}, "bottom": {"ionisation_energy": 7.35, "electron_affinity": 2.05}, "gap": 5.3}}, "about_the_sites": "Coordinations are Hoppe's effective ones, with their weighted bond lengths, and charges are Bader's. A vacancy's place is the undoped film's O site that is left over when the others are paired with the doped film's anions. Those often move so that two or more sites share the vacancy, and another of them, a few Å away, could then as well have been given.", "with_the_dopants": {"in the top layer": {"search": "PET-MAD relaxed 1253 starts, of which 0 left the phase, and r²SCAN+rVV10 relaxed 4. Of PET-MAD's starts, 11 came from the forms that like dopants or hosts take. The others ended +0.00, +0.16 and +0.18 eV from this one.", "r²SCAN+rVV10_change_in_the_bonds_far_from_them_A": 0.0, "that_change_in_each_layer_from_the_top_A": [0.49, 0.11, 0.03, 0.01, 0.0, 0.0], "solution_energy_eV_per_La": {"r²SCAN+rVV10": -1.059, "r²SCAN": -1.051, "PBEsol": -1.027, "LDA": -1.1, "one-shot HSE06": -1.13, "methods_agree_on_the_sign": "yes"}, "change_from_the_undoped_film_in_the_top's_vacuum_over_the_bottom's_eV": {"r²SCAN+rVV10": -0.55, "r²SCAN": -0.55, "PBEsol": -0.54, "LDA": -0.55}, "the_film's_own_edges_eV": {"r²SCAN+rVV10": {"top": {"ionisation_energy": 5.38, "electron_affinity": 1.4}, "bottom": {"ionisation_energy": 6.58, "electron_affinity": 2.59}, "gap": 3.98}, "one-shot HSE06": {"top": {"ionisation_energy": 6.15, "electron_affinity": 0.94}, "bottom": {"ionisation_energy": 7.34, "electron_affinity": 2.13}, "gap": 5.21}}, "r²SCAN+rVV10_sites": [{"what": "La", "depth_under_the_top_layer_A": -0.33, "coordination": 6.4, "bond_A": 2.441, "bader_charge_e": 2.19}, {"what": "La", "depth_under_the_top_layer_A": -0.35, "distances_to_those_before_A": [3.71], "coordination": 6.7, "bond_A": 2.439, "bader_charge_e": 2.19}, {"what": "O vacancy", "depth_under_the_top_layer_A": -1.24, "distances_to_those_before_A": [4.83, 3.4]}]}, "in the middle": {"search": "PET-MAD relaxed 902 starts, of which 0 left the phase, and r²SCAN+rVV10 relaxed 3. Of PET-MAD's starts, 4 came from the forms that like dopants or hosts take. The others ended +0.03 and +0.03 eV from this one.", "r²SCAN+rVV10_change_in_the_bonds_far_from_them_A": 0.03, "that_change_in_each_layer_from_the_top_A": [0.02, 0.06, 0.23, 0.21, 0.06, 0.03], "solution_energy_eV_per_La": {"r²SCAN+rVV10": 0.807, "r²SCAN": 0.773, "PBEsol": 0.657, "LDA": 0.634, "one-shot HSE06": 0.716, "methods_agree_on_the_sign": "yes"}, "change_from_the_undoped_film_in_the_top's_vacuum_over_the_bottom's_eV": {"r²SCAN+rVV10": 0.01, "r²SCAN": 0.0, "PBEsol": -0.01, "LDA": -0.01}, "the_film's_own_edges_eV": {"r²SCAN+rVV10": {"top": {"ionisation_energy": 5.91, "electron_affinity": 2.04}, "bottom": {"ionisation_energy": 6.54, "electron_affinity": 2.67}, "gap": 3.87}, "one-shot HSE06": {"top": {"ionisation_energy": 6.67, "electron_affinity": 1.55}, "bottom": {"ionisation_energy": 7.3, "electron_affinity": 2.19}, "gap": 5.12}}, "r²SCAN+rVV10_sites": [{"what": "La", "depth_under_the_top_layer_A": 5.98, "coordination": 6.4, "bond_A": 2.395, "bader_charge_e": 2.12}, {"what": "La", "depth_under_the_top_layer_A": 8.81, "distances_to_those_before_A": [6.09], "coordination": 7.2, "bond_A": 2.42, "bader_charge_e": 2.15}, {"what": "O vacancy", "depth_under_the_top_layer_A": 6.94, "distances_to_those_before_A": [1.84, 4.26]}]}, "in the bottom layer": {"search": "PET-MAD relaxed 1468 starts, of which 0 left the phase, and r²SCAN+rVV10 relaxed 5. Of PET-MAD's starts, 6 came from the forms that like dopants or hosts take. The others ended +0.22, +0.22, +0.22 and +0.29 eV from this one.", "r²SCAN+rVV10_change_in_the_bonds_far_from_them_A": 0.0, "that_change_in_each_layer_from_the_top_A": [0.0, 0.0, 0.01, 0.02, 0.09, 0.44], "solution_energy_eV_per_La": {"r²SCAN+rVV10": -1.529, "r²SCAN": -1.522, "PBEsol": -1.527, "LDA": -1.701, "one-shot HSE06": -1.663, "methods_agree_on_the_sign": "yes"}, "change_from_the_undoped_film_in_the_top's_vacuum_over_the_bottom's_eV": {"r²SCAN+rVV10": 0.44, "r²SCAN": 0.44, "PBEsol": 0.43, "LDA": 0.44}, "the_film's_own_edges_eV": {"r²SCAN+rVV10": {"top": {"ionisation_energy": 6.28, "electron_affinity": 1.88}, "bottom": {"ionisation_energy": 6.48, "electron_affinity": 2.09}, "gap": 4.4}, "one-shot HSE06": {"top": {"ionisation_energy": 7.03, "electron_affinity": 1.41}, "bottom": {"ionisation_energy": 7.23, "electron_affinity": 1.61}, "gap": 5.62}}, "r²SCAN+rVV10_sites": [{"what": "La", "depth_under_the_top_layer_A": 15.03, "coordination": 6.3, "bond_A": 2.453, "bader_charge_e": 2.19}, {"what": "La", "depth_under_the_top_layer_A": 15.05, "distances_to_those_before_A": [7.25], "coordination": 5.9, "bond_A": 2.425, "bader_charge_e": 2.19}, {"what": "O vacancy", "depth_under_the_top_layer_A": 16.13, "distances_to_those_before_A": [3.34, 4.6]}]}}, "r²SCAN+rVV10_structure_with_the_dopants_in_the_bottom_layer": {"cell_A": [[7.142, 0.0, 0.0], [7.083, 12.71, 0.0], [0.0, 0.0, 33.3]], "fractional_positions": {"H": "0.6239 0.8166 0.7900; 0.6239 0.3167 0.7900; 0.2473 0.9713 0.2396; 0.5462 0.8708 0.2100", "O": "0.5813 0.2935 0.7665; 0.5814 0.7934 0.7665; 0.0743 0.1459 0.7556; 0.0743 0.6459 0.7556; 0.6467 0.0915 0.7492; 0.6467 0.5915 0.7491; 0.1339 0.8275 0.7472; 0.1338 0.3275 0.7472; 0.4761 0.9823 0.7342; 0.4761 0.4823 0.7342; 0.0096 0.0029 0.7110; 0.0095 0.5029 0.7110; 0.4699 0.2514 0.7007; 0.4699 0.7514 0.7007; 0.8437 0.2969 0.6989; 0.8436 0.7969 0.6989; 0.2674 0.1378 0.6759; 0.2673 0.6377 0.6759; 0.7365 0.9867 0.6666; 0.7365 0.4867 0.6666; 0.3253 0.9320 0.6634; 0.3253 0.4320 0.6634; 0.8138 0.1563 0.6595; 0.8137 0.6563 0.6595; 0.1372 0.8302 0.6439; 0.1373 0.3302 0.6439; 0.6693 0.3409 0.6222; 0.6692 0.8410 0.6222; 0.1325 0.0906 0.6131; 0.1325 0.5906 0.6130; 0.5140 0.1357 0.6098; 0.5137 0.6358 0.6097; 0.9222 0.9793 0.5868; 0.9220 0.4794 0.5868; 0.3899 0.3320 0.5788; 0.3897 0.8320 0.5788; 0.9863 0.2732 0.5755; 0.9863 0.7732 0.5755; 0.4734 0.9983 0.5706; 0.4734 0.4984 0.5706; 0.7965 0.6716 0.5555; 0.7965 0.1715 0.5555; 0.3307 0.1818 0.5338; 0.3305 0.6819 0.5336; 0.7910 0.4304 0.5240; 0.7910 0.9302 0.5239; 0.1693 0.4794 0.5211; 0.1688 0.9793 0.5211; 0.5779 0.3199 0.4987; 0.5775 0.8200 0.4986; 0.0477 0.1750 0.4906; 0.0466 0.6758 0.4905; 0.6476 0.1137 0.4869; 0.6475 0.6139 0.4868; 0.1339 0.3401 0.4820; 0.1327 0.8403 0.4818; 0.4563 0.0130 0.4674; 0.4564 0.5133 0.4669; 0.9911 0.5247 0.4452; 0.9899 0.0243 0.4451; 0.4524 0.2709 0.4353; 0.4510 0.7713 0.4353; 0.8261 0.3213 0.4334; 0.8213 0.8226 0.4326; 0.2383 0.1592 0.4109; 0.2333 0.6614 0.4107; 0.7098 0.5154 0.4018; 0.7084 0.0147 0.4012; 0.3089 0.4558 0.3975; 0.3083 0.9563 0.3974; 0.7918 0.1822 0.3932; 0.7909 0.6830 0.3929; 0.1204 0.3553 0.3805; 0.1169 0.8557 0.3803; 0.6534 0.3656 0.3564; 0.6473 0.8662 0.3540; 0.1078 0.6145 0.3465; 0.1077 0.1148 0.3463; 0.4781 0.6640 0.3457; 0.4754 0.1642 0.3456; 0.9167 0.5000 0.3217; 0.9128 0.0014 0.3211; 0.9858 0.2940 0.3150; 0.9801 0.7957 0.3136; 0.3859 0.8410 0.3089; 0.4081 0.3352 0.3071; 0.4495 0.5207 0.3043; 0.4423 0.0241 0.3019; 0.8055 0.7083 0.2729; 0.8008 0.2192 0.2679; 0.2554 0.2188 0.2569; 0.2509 0.7132 0.2568; 0.7987 0.4303 0.2558; 0.1330 0.5036 0.2547; 0.8011 0.9315 0.2544; 0.1047 0.0160 0.2535; 0.4744 0.8763 0.2350", "Hf": "0.3209 0.1593 0.7327; 0.3209 0.6593 0.7327; 0.3240 0.8955 0.7257; 0.3240 0.3956 0.7257; 0.0029 0.9978 0.6430; 0.0029 0.4978 0.6430; 0.9866 0.2422 0.6414; 0.9865 0.7422 0.6414; 0.6633 0.3373 0.5550; 0.6631 0.8373 0.5549; 0.6513 0.0812 0.5514; 0.6509 0.5815 0.5514; 0.3232 0.1788 0.4669; 0.3222 0.6794 0.4665; 0.3112 0.4230 0.4629; 0.3103 0.9232 0.4627; 0.9825 0.5216 0.3781; 0.9818 0.0206 0.3776; 0.9775 0.2636 0.3769; 0.9699 0.7659 0.3751; 0.6704 0.3643 0.2935; 0.6516 0.8652 0.2875", "Zr": "0.8134 0.1686 0.7261; 0.8134 0.6687 0.7261; 0.8098 0.9335 0.7248; 0.8098 0.4336 0.7247; 0.4823 0.2662 0.6378; 0.4822 0.7663 0.6378; 0.4693 0.0125 0.6343; 0.4692 0.5125 0.6342; 0.1389 0.1095 0.5492; 0.1387 0.6098 0.5491; 0.1300 0.3536 0.5462; 0.1298 0.8536 0.5461; 0.8005 0.4517 0.4607; 0.7994 0.9512 0.4604; 0.7886 0.1951 0.4577; 0.7877 0.6960 0.4575; 0.4584 0.2921 0.3718; 0.4569 0.7934 0.3713; 0.4484 0.5401 0.3689; 0.4510 0.0368 0.3673; 0.1220 0.1415 0.2845; 0.1246 0.6289 0.2839; 0.1018 0.8739 0.2801; 0.1068 0.3844 0.2792", "La": "0.6306 0.1166 0.2761; 0.6216 0.6167 0.2755"}}, "notes_on_the_results": {"doubts": ["With the host's own atoms put back, the film with the dopants in the top layer relaxes in PET-MAD to 0.32 eV over the undoped film, so its values probably include a lasting rearrangement of the host or its protons.", "With the host's own atoms put back, the film with the dopants in the bottom layer relaxes in PET-MAD to 0.60 eV over the undoped film, so its values probably include a lasting rearrangement of the host or its protons."]}, "run_times": ["a crystal's r²SCAN+rVV10 relaxation in VASP, with steps from PET-MAD, 2 runs (12 atoms): 281 to 473 s each on 16 vCPUs (AMD EPYC, Intel Xeon).", "a search of the faces with the learned potential PET-MAD, 4 runs (72 to 150 atoms): 229 to 759 s each on 16 vCPUs (AMD EPYC, Intel Xeon).", "a film's r²SCAN+rVV10 relaxation in VASP, with steps from PET-MAD, 19 runs (149 to 150 atoms): 1,317 to 6,857 s each on 32 vCPUs (AMD EPYC, Intel Xeon).", "a search of the dopants' sites with the learned potential PET-MAD, 16 runs (149 atoms): 614 to 1,586 s each on 32 vCPUs (AMD EPYC, Intel Xeon).", "a search of the dopants' sites with the learned potential PET-MAD, 9 runs (149 atoms): 46 to 435 s each on 8 vCPUs (AMD EPYC, Intel Xeon).", "a film's single points in VASP, in r²SCAN+rVV10, r²SCAN, PBEsol and the LDA, with Bader's charges by critic2, 4 runs (149 to 150 atoms): 3,711 to 6,479 s each on 32 vCPUs (AMD EPYC).", "a film's one-shot HSE06 single point in VASP, after one in r²SCAN+rVV10, 4 runs (149 to 150 atoms): 3,266 to 5,058 s each on 32 vCPUs (AMD EPYC).", "a crystal's single points in VASP, in r²SCAN+rVV10, r²SCAN, PBEsol and the LDA, with Bader's charges by critic2, 2 runs (5 to 24 atoms): 186 to 515 s each on 8 vCPUs (AMD EPYC).", "a crystal's one-shot HSE06 single point in VASP, after one in r²SCAN+rVV10 (24 atoms): 359 s on 16 vCPUs (AMD EPYC).", "a crystal's r²SCAN+rVV10 relaxation in VASP, with steps from PET-MAD (5 atoms): 461 s on 8 vCPUs (AMD EPYC).", "a crystal's one-shot HSE06 single point in VASP, after one in r²SCAN+rVV10, 2 runs (5 to 12 atoms): 135 to 155 s each on 8 vCPUs (AMD EPYC).", "a crystal's single points in VASP, in r²SCAN+rVV10, r²SCAN, PBEsol and the LDA, with Bader's charges by critic2 (12 atoms): 176 s on 16 vCPUs (AMD EPYC)."]}